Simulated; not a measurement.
{"film": "amorphous In–Ga–Zn oxide (In:Ga:Zn = 3:2:1)", "defect": "an oxygen vacancy", "method": "Plane-wave PAW DFT in VASP 6.6.1, with the potentials In_d, Ga_d_GW, Zn, O and H, at 450 eV, in a periodic amorphous cell of about 72 metal atoms, made self-consistent at the one k-point (¼, ¼, ¼). Each run begins with a rough one in PBEsol, which in a charged cell gives a BRMIX warning, as it starts from neutral atoms. Every run is a single point at a structure that r²SCAN relaxed in our DFT code, in a cell that a learned potential had quenched. A defect's structure is a minimum from a search about one site. It needn't be the lowest there, nor its charge the stable one. The cell has one defect for about 100 O, and a uniform background cancels any charge. Its O are matched to the perfect film's by the least movement, which also names any vacant site, and a distance from the defect is from the nearest of that site and its H. The O K edge is the absorption of X-rays by one O's 1s electron, in the dipole approximation, as the mean of three polarisations. The cell is made self-consistent, without spin, with a whole 1s electron or half of one taken from that O and from the cell, in the meta-GGA r²SCAN or LAK. With that density held, the empty levels are found at four special k-points. A line's energy is its level, plus the cost in total energy of the whole hole in the same functional, plus one constant for each method, which puts crystalline ZnO's highest peak at 537.6 eV, the median of seven published spectra, which span 1.1 eV. Lines are Gaussians, 1 eV wide at half height, and there are no vibrations or excitations of a second electron. Everything is for 528 to 548 eV. The edge is where the cross-section first reaches 0.25 Mb, the mean energy is weighted by it, and a peak is a maximum that stands out by 3% of the highest. An initial-state shift is the depth of r²SCAN's 1s level with no hole, less the mean in the perfect cell. For that, the levels of the half of the atoms that lie furthest from the defect are aligned with the perfect cell's. The O is the hydroxyl's, or at a vacancy the one within 4 Å whose level the vacancy changes most, up or down. It's compared with the O at the same site of the perfect film. A film's spectrum would be the mean over all its O. The initial-state shifts aren't corrected for the charged defect's periodic images or background. In, Ga and Zn count as bonded to O within 2.65, 2.35 and 2.5 Å, and to H within 2.45, 2.2 and 2.25, and H to O within 1.3.", "film's_making": "The film is modelled by 8 cubic, periodic and stoichiometric cells of 174 atoms, with no surface and no hydrogen of their own. A learned potential cooled each from a melt, at 10 K/ps from 1,900 to 700 K, at no pressure. r²SCAN relaxed the cells to zero pressure, though a cube keeps a shear stress of about 1 GPa, and aged them: it put a vacancy (neutral, and +2) or a proton at each O, or a hydride beside each metal atom, relaxed, undid that and relaxed again, and kept any form that was over 0.04 eV lower with no O–O or metal–metal bond. A wider search can still find lower ones. A sputtered or ALD film isn't made so, and its structure may differ.", "known_errors": "At three sites in r²SCAN with a whole hole, a 3×3×3 mesh in place of the four k-points changed the cross-section by 1% on average, and moved the edge and peaks by at most 0.1 eV, though a faint peak can come or go. No larger cell was tried, and no second code has repeated a spectrum.", "lab_check": "Six measured peaks of crystalline β-Ga₂O₃, In₂O₃ and Mg(OH)₂ were compared with our nearest ones. On the scale that we had fixed beforehand, from the highest peaks of ZnO and MgO, r²SCAN's with a whole hole were 1.0 eV off on average, or 30% of the peaks' spacing, which misses our bar of 15%. That matched different peaks of MgO, so after seeing the spectra we set the scale here on ZnO alone. On it the miss is 0.5 eV (15%) with a whole hole in either functional, which is no fresh test. Half a hole does as well on the oxides, but gives no separate first peak in the hydroxide. The heights weren't checked, and we found no measured spectrum of a film like these or of a defect.", "series": "O K edges: oxygen vacancies in amorphous In–Ga–Zn oxide (In:Ga:Zn = 3:2:1)", "cell": {"name": "cell 1, site 157", "atoms_with_no_defect": "In36 Ga24 Zn12 O102", "side_Å": 13.07, "film's_density_g/cm³": 6.15}, "charge": "+2", "metals_about_the_vacant_site_in_the_perfect_film": "In2GaZn", "atoms_within_4_Å_of_the_defect_or_described_below,_by_their_numbers_in_this_cell,_xyz_in_Å": "the vacant site: 0.00 0.00 0.00; Zn 70: 0.99 0.48 -2.27; O 85: -1.32 -0.72 -2.23; In 17: -0.17 -2.76 0.62; Ga 48: -2.35 1.51 0.51; O 133: 2.24 1.49 -1.07; O 151: 1.31 1.04 2.39; O 73: -1.86 0.80 2.13; O 110: 1.63 -2.12 1.39; O 99: -0.65 -1.85 2.61; O 153: -2.21 2.11 -1.22; In 7: 2.65 1.73 0.99; O 118: 1.43 -1.32 -2.89; O 77: -2.18 -2.71 0.29; O 137: -3.53 0.11 0.12; In 12: 1.22 -0.85 3.20; In 19: -2.99 -1.47 -1.19; O 127: -0.19 1.59 -3.23; O 79: -0.23 -3.27 -1.77; Ga 47: -0.31 -1.99 -3.16; O 121: 3.63 -0.88 -0.81", "about_this_form": ["The film doesn't go back once this defect is undone, so its changes include a lasting rearrangement."], "O": "atom 153", "is": "the most changed O within 4 Å", "neighbours_(and_how_many_O_each_metal_has)": "Ga at 1.84 Å (4 O), Zn at 2.14 Å (6 O), In at 2.27 Å (5 O), In at 2.31 Å (6 O)", "from_the_defect_Å": 3.29, "in_the_perfect_film": "Ga at 1.85 Å (4 O), Zn at 1.95 Å (4 O), In at 2.16 Å (5 O)", "moved_from_there_Å": 0.62, "initial-state_shift_in_r²SCAN_eV": 0.36, "of_which_the_change_from_the_perfect_film_eV": 0.48, "absorption_in_the_perfect_film": {"cross-section_in_Mb_at_every_0.5_eV_from_528_eV": {"r²SCAN, whole hole": "0.00 0.00 0.00 0.00 0.00 0.02 0.08 0.25 0.54 0.74 0.75 0.80 0.86 0.87 0.86 0.75 0.56 0.49 0.54 0.63 0.72 0.70 0.60 0.60 0.62 0.60 0.54 0.45 0.40 0.40 0.40 0.38 0.39 0.41 0.41 0.41 0.39 0.35 0.33 0.33 0.34", "r²SCAN, half a hole": "0.00 0.00 0.00 0.00 0.02 0.05 0.13 0.29 0.52 0.62 0.65 0.82 0.97 0.98 0.95 0.82 0.67 0.62 0.65 0.78 0.87 0.81 0.76 0.74 0.74 0.75 0.67 0.56 0.51 0.51 0.48 0.47 0.48 0.49 0.50 0.48 0.43 0.39 0.38 0.38 0.37", "LAK, whole hole": "0.00 0.00 0.00 0.00 0.00 0.02 0.10 0.29 0.60 0.77 0.74 0.79 0.86 0.85 0.80 0.69 0.53 0.50 0.55 0.63 0.70 0.66 0.57 0.57 0.59 0.58 0.52 0.44 0.39 0.38 0.37 0.36 0.38 0.40 0.40 0.41 0.38 0.34 0.32 0.33 0.34"}, "peaks_in_eV_(and_Mb)": {"r²SCAN, whole hole": "534.3 (0.87), 538.1 (0.73), 540.0 (0.62), 545.3 (0.42)", "r²SCAN, half a hole": "534.2 (0.99), 538.0 (0.87), 544.9 (0.50)", "LAK, whole hole": "532.5 (0.77), 534.1 (0.86), 538.1 (0.70), 540.0 (0.59), 545.3 (0.41)"}, "edge_eV": {"r²SCAN, whole hole": 531.5, "r²SCAN, half a hole": 531.4, "LAK, whole hole": 531.42}, "mean_energy_eV": {"r²SCAN, whole hole": 538.53, "r²SCAN, half a hole": 538.74, "LAK, whole hole": 538.45}}, "absorption_with_the_defect": {"cross-section_in_Mb_at_every_0.5_eV_from_528_eV": {"r²SCAN, whole hole": "0.00 0.00 0.00 0.00 0.01 0.04 0.14 0.30 0.65 1.13 1.12 0.82 0.57 0.52 0.55 0.59 0.56 0.53 0.55 0.56 0.55 0.53 0.53 0.61 0.72 0.75 0.69 0.62 0.60 0.60 0.59 0.55 0.48 0.39 0.32 0.31 0.34 0.34 0.34 0.37 0.38", "r²SCAN, half a hole": "0.00 0.00 0.00 0.00 0.01 0.05 0.13 0.27 0.57 1.07 1.39 1.13 0.74 0.57 0.59 0.67 0.65 0.64 0.65 0.65 0.60 0.57 0.60 0.71 0.82 0.84 0.79 0.74 0.75 0.78 0.75 0.67 0.57 0.48 0.43 0.43 0.41 0.40 0.43 0.44 0.42", "LAK, whole hole": "0.00 0.00 0.00 0.00 0.02 0.09 0.21 0.40 0.78 1.05 0.92 0.73 0.56 0.55 0.56 0.57 0.53 0.50 0.52 0.54 0.53 0.51 0.51 0.58 0.71 0.75 0.67 0.60 0.57 0.56 0.55 0.52 0.46 0.39 0.33 0.32 0.34 0.34 0.34 0.37 0.38"}, "peaks_in_eV_(and_Mb)": {"r²SCAN, whole hole": "532.7 (1.20), 535.5 (0.59), 540.4 (0.75)", "r²SCAN, half a hole": "533.0 (1.39), 535.6 (0.67), 540.3 (0.85)", "LAK, whole hole": "532.5 (1.05), 537.7 (0.54), 540.3 (0.75)"}, "edge_eV": {"r²SCAN, whole hole": 531.39, "r²SCAN, half a hole": 531.44, "LAK, whole hole": 531.14}, "mean_energy_eV": {"r²SCAN, whole hole": 538.63, "r²SCAN, half a hole": 538.82, "LAK, whole hole": 538.57}}, "change_from_the_perfect_film_eV": {"edge": {"r²SCAN, whole hole": -0.12, "r²SCAN, half a hole": 0.04, "LAK, whole hole": -0.28}, "mean energy": {"r²SCAN, whole hole": 0.1, "r²SCAN, half a hole": 0.08, "LAK, whole hole": 0.12}}, "run_times": ["r²SCAN ground state, with core levels and field gradients, in VASP, 2 runs (173 to 174 atoms): 734 to 1,060 s each on 16 vCPUs (AMD EPYC).", "r²SCAN single point with a core hole, and its absorption at that density, in VASP, 2 runs (173 to 174 atoms): 2,431 to 3,873 s each on 16 vCPUs (AMD EPYC, Intel Xeon).", "r²SCAN single point with half a core hole, and its absorption at that density, in VASP, 2 runs (173 to 174 atoms): 2,109 to 3,019 s each on 16 vCPUs (AMD EPYC, Intel Xeon).", "LAK single point with a core hole, and its absorption at that density, in VASP, 2 runs (173 to 174 atoms): 2,158 to 2,394 s each on 16 vCPUs (Intel Xeon).", "LAK ground state, with core levels and field gradients, in VASP, 2 runs (173 to 174 atoms): 875 to 969 s each on 16 vCPUs (AMD EPYC)."]}